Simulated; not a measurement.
{"formula": "Sr5Ta4O15", "space_group": "P-3c1", "property": "refractive index and optical absorption", "method": {"name": "r²SCAN by independent particles, moved to HSE06's gap, without excitons, local fields, phonons or spin–orbit coupling", "program": "dft", "known_error": "In our tests on 54 crystals with direct gaps over 1.2 eV, it missed the refractive index measured below the gap by 3% on average, while Abbe numbers were about a quarter too high, and absorption near the edge was often only half the measured."}, "notes": ["The onsets share the error of HSE06's gap. In our tests on 35 oxides of early transition metals to which it gave over 4 eV, HSE06's gap was always wider than the measured one, mostly an edge of absorption, by 1.0 eV on average.", "The remaining notes are on the crystal's structure and ground state.", "In a wide-gap oxide of Ti, V, Nb, Ta, Mo or W, the gap in r²SCAN is typically 0 to 15% below the measured edge of absorption, by our tests."], "caution": "Some of these results are doubtful; see the notes after them.", "structure": {"cell": {"a": 5.661, "c": 23.057}, "sites": [["Sr", "2a", 0, 0, 0.25], ["Sr", "4d", "1/3", "2/3", 0.0281], ["Sr", "4d", "1/3", "2/3", 0.3601], ["Ta", "4c", 0, 0, 0.0921], ["Ta", "4d", "1/3", "2/3", 0.1978], ["O", "6f", 0.4594, 0, 0.25], ["O", "12g", 0.1012, 0.3317, 0.4439], ["O", "12g", 0.1209, 0.3304, 0.6546]], "relaxed_in": "r²SCAN", "starting_structure": "a calculated one from the Materials Project"}, "values": {"refractive_index_at_long_wavelengths": 2.02, "electronic_permittivity": 4.07, "refractive_index_at_589_nm": 2.06, "refractive_index_at_589_nm_by_polarisation": {"across c": 2.09, "along c": 1.99}, "birefringence_at_long_wavelengths": 0.089, "birefringence_at_589_nm": 0.095, "abbe_number": 35, "onset_of_direct_absorption_at_1_per_μm_eV": 5.14, "onset_above_band_gap_eV": 0.21, "onset_of_direct_absorption_at_10_per_μm_eV": 5.53, "direct_absorption_at_589_nm_per_μm": 0, "efficiency_of_an_ideal_solar_cell_0.5_μm_thick_by_direct_absorption_percent": 0.0}, "ground_state": {"method": "r²SCAN", "program": "dft", "energy_above_hull_meV_per_atom": 0, "magnetic_order": "none"}, "notes_on_the_results": {"notes": ["Every transition is moved up by 0.98 eV, which makes the least direct gap 4.95 eV, as in HSE06. The band gap in HSE06 is 4.93 eV, and without phonons nothing is absorbed between the two.", "The transition across r²SCAN's least direct gap, at Γ, is forbidden or nearly so: its Kane energy 2|p|²/m is under 0.01 eV. The first transition at that point whose mean Kane energy is 1 eV or more lies 0.44 eV higher.", "Some polarisation reaches 1 per μm at 5.11 eV, and at 5.19 eV all of them do, a spread of 0.08 eV. By axis, it is first reached at 5.19 eV across c and 5.11 eV along c.", "Up to 12 eV, the mean ε₂, smoothed, has peaks of 6.6 at 7.5 eV and 5.3 at 10.2 eV.", "Spin–orbit coupling, which is left out, narrows the least direct gap by 0.08 eV, and may move the onsets by as much.", "The remaining notes are on the crystal's structure and ground state.", "Learned potentials relaxed some other structures of this formula and put them higher, and DFT didn't calculate them, so one may still be lower."]}, "run_times": {"this_property": ["HSE06 single point with band energies (48 atoms, 16 k-points, bands at 5 k-points): 51 s on 32 vCPUs (AMD EPYC).", "r²SCAN single point with independent-particle optics, 2 runs (48 atoms, 36 k-points): 40 s (1 k-point for the optics, 171 empty bands) and 7.7 min (229 empty bands) on 16 vCPUs (AMD EPYC).", "Together these used 2.7 vCPU-hours."]}}